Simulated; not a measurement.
{"formula": "KGdZnTe3", "space_group": "Cmcm", "property": "refractive index and optical absorption", "method": {"name": "r²SCAN+rVV10 by independent particles, moved to HSE06's gap, without excitons, local fields, phonons or spin–orbit coupling", "program": "dft", "known_error": "We have no test on magnets, and in our tests on 54 other crystals with direct gaps over 1.2 eV, it missed the refractive index measured below the gap by 3% on average."}, "notes": ["In a magnet one shift for all transitions is crude, and those within an ion's own shell, which colour many such crystals, are missing. If p, d or f levels of Te form a band edge, spin–orbit coupling mixes them, which can brighten a weak or forbidden transition, though not one that parity forbids, and can shrink the spread between polarisations. r²SCAN+rVV10 misplaces the f levels of Gd, so the transitions from or to them are unreliable.", "The onsets share the error of HSE06's gap. In our tests on 150 semiconductors to which it gave 1 to 4 eV, HSE06 missed the measured gap by 0.3 eV on average, and was up to about 1 eV too narrow in ionic ones.", "The remaining notes are on the crystal's structure and ground state.", "The gap in r²SCAN+rVV10 is typically 20 to 30% too narrow, by our tests.", "With spin–orbit coupling a gap in r²SCAN+rVV10 is usually too narrow, so it needn't be nearer the real one than the gap without.", "r²SCAN+rVV10 can choose the wrong magnetic order, or give one to a crystal that really has none."], "caution": "Some of these results are doubtful; see the notes after them.", "values": {"refractive_index_at_long_wavelengths": 2.6, "electronic_permittivity": 6.79, "refractive_index_at_589_nm": 2.94, "refractive_index_at_589_nm_by_polarisation": {"along a": 3.07, "along b": 2.76, "along c": 2.99}, "birefringence_at_long_wavelengths": 0.151, "birefringence_at_589_nm": 0.316, "abbe_number": null, "onset_of_direct_absorption_at_1_per_μm_eV": 2.3, "onset_above_band_gap_eV": 0.23, "onset_of_direct_absorption_at_10_per_μm_eV": 2.71, "direct_absorption_at_589_nm_per_μm": 0, "efficiency_of_an_ideal_solar_cell_0.5_μm_thick_by_direct_absorption_percent": 14.6}, "structure": {"cell": {"a": 4.381, "b": 15.376, "c": 11.669}, "sites": [["K", "4c", 0, 0.2493, 0.25], ["Gd", "4a", 0, 0, 0], ["Zn", "4c", 0, 0.5367, 0.25], ["Te", "4c", 0, 0.9296, 0.25], ["Te", "8f", 0, 0.3663, 0.564]], "relaxed_in": "r²SCAN+rVV10", "starting_structure": "a calculated one, made by putting other elements into a structure from the Materials Project or the Crystallography Open Database and relaxing it with the learned potential PET-OMat"}, "ground_state": {"method": "r²SCAN+rVV10", "program": "dft", "energy_above_hull_meV_per_atom": 15, "magnetic_order": "antiferromagnetic"}, "notes_on_the_results": {"notes": ["Every transition is moved up by 0.36 eV, which makes the least direct gap 2.14 eV, as in HSE06. The band gap in HSE06 is 2.06 eV, and without phonons nothing is absorbed between the two.", "The transition across r²SCAN+rVV10's least direct gap is forbidden or nearly so: its Kane energy 2|p|²/m is under 0.01 eV. The first transition at that point whose mean Kane energy is 1 eV or more lies 0.28 eV higher.", "Some polarisation reaches 1 per μm at 2.27 eV, and at 2.41 eV all of them do, a spread of 0.14 eV. By axis, it is first reached at 2.27 eV along a, 2.41 eV along b and 2.34 eV along c.", "Up to 9 eV, the mean ε₂, smoothed by 0.1 eV, has peaks of 9.6 at 3.8 eV, 8.9 at 4.4 eV, 8.8 at 5.3 eV and 8.9 at 6.0 eV.", "The mean index rises by 0.3905 from 656 to 486 nm, for an Abbe number of 5.0, which doesn't count, since the crystal absorbs at or near those wavelengths.", "Sunlight (AM1.5G) offers 13.2 mA/cm² above the band gap of 2.06 eV, of which a film 500 nm thick on a mirror, with no reflection at its front, absorbs 9.0 by direct transitions. With only the radiative loss of a perfect absorber with that gap, a film's efficiency would be 14.6%.", "Spin–orbit coupling, which is left out, narrows the band gap by an estimated 0.22 eV, and may move the onsets by as much. The absorption at 589 nm could then be much stronger.", "The remaining notes are on the crystal's structure and ground state.", "The ground state's band edges weren't searched for again with spin–orbit coupling, so its gap with that may be too wide."]}, "run_times": {"this_property": ["HSE06 single point with band energies (24 atoms, 12 k-points, bands at 6 k-points, spin-polarised): 2.3 min on 32 vCPUs (Intel Xeon).", "PBEsol+U single point (24 atoms, 4 k-points, spin-polarised): 17 s on 4 vCPUs (Intel Xeon).", "HSE06 single point (24 atoms, 12 k-points, spin-polarised): 47 s on 32 vCPUs (Intel Xeon).", "r²SCAN+rVV10 single point with independent-particle optics (24 atoms, 72 k-points, 357 bands, k·p interpolation between the k-points, spin-polarised): 9.9 min on 16 vCPUs (Intel Xeon).", "r²SCAN+rVV10 single point with independent-particle optics (24 atoms, 72 k-points, 1 k-point for the optics, 95 empty bands, spin-polarised): 89 s on 16 vCPUs (AMD EPYC).", "Together these used 4.7 vCPU-hours."]}}